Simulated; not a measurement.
{"formula": "PaIrS4", "space_group": "Cccm", "property": "Mössbauer parameters", "of": {"nucleus": "193Ir"}, "method": {"name": "r²SCAN", "program": "dft", "known_error": "These runs use's own PAW data, which differ from the ground state's."}, "notes": ["Spin–orbit coupling is left out, which can move the gradients at and beside Pa and Ir. In our tests it moved some heavy elements' by next to nothing, and Bi's in Bi₂Se₃ by over half.", "The remaining notes are on the crystal's structure and ground state.", "Few compounds of Pa have been made, so a missing competing phase is likelier than usual."], "values": {"sites": {"Ir": {"isomer_shift_mm_per_s": -1.03, "quadrupole_splitting_mm_per_s": -0.95, "Vzz_1e21_V_per_m2": -5.89, "asymmetry": 0.51, "Vzz_axis": "along c"}}}, "structure": {"cell": {"a": 7.687, "b": 9.59, "c": 7.274}, "sites": [["Pa", "4e", 0.25, 0.25, 0], ["Ir", "4a", 0, 0, 0.25], ["S", "8h", 0, 0.2532, 0.25], ["S", "8l", 0.2047, 0.9797, 0]], "relaxed_in": "r²SCAN", "starting_structure": "a calculated one from the Alexandria database"}, "ground_state": {"method": "r²SCAN", "program": "dft", "energy_above_hull_meV_per_atom": 33, "magnetic_order": "none"}, "notes_on_the_results": {"notes": ["The parameters are for atoms at rest. Velocities are for the γ ray of 73 keV. The splitting has the sign of eQVzz, for the ground level's tabulated quadrupole moment Q of +751 mb (Stone, IAEA, INDC(NDS)-0833, 2021).", "By Löwdin's projections in the DFT code, Ir's d orbitals hold 7.76 electrons, and dxy + dx²−y² − (dxz + dyz)/2 − dz² is +0.05, with z along the axis of Vzz. These counts move charge from anions to cations, so they compare only between sites with like neighbours, and to about 0.03 electron. A positive imbalance makes Vzz more positive, but uneven p orbitals, which aren't counted, often outweigh it.", "The isomer shift is against Ir metal, from the density at the nucleus by a straight line that is fitted to the measured shifts of 7 sites. So few sites make the known error itself unsure, and five of them are complex ions, which we calculated in salts of our own choice.", "The remaining notes are on the crystal's structure and ground state.", "At its size, the gap in r²SCAN is typically 20 to 40% too narrow, by our tests, and can be under half the real one."]}, "run_times": {"this_property": ["r²SCAN single point with electric field gradients (12 atoms, 144 k-points): 24 s on 4 vCPUs (Intel Xeon).", "r²SCAN single point (12 atoms, 144 k-points): 55 s on 4 vCPUs (Intel Xeon).", "Together these used 5.3 vCPU-minutes."]}}